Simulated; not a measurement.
{"formula": "CaPtAl2", "space_group": "Cmcm", "property": "Bader charges", "method": {"name": "r²SCAN, with Bader's analysis of the density", "program": "our DFT code", "known_error": "In our tests on over 100 crystals, our DFT code's and VASP's mean charges of an element differed by 0.01 e in the median, and by about 0.3 e at most, in perchlorates, where our DFT code's match a calculation with all the electrons."}, "notes": ["A Bader charge is not an oxidation state: in a salt it's usually smaller, and in an alloy it also counts how the atoms share the space.", "Our own script averages the atoms' charges, and gives any maximum of the density on a bond between two like atoms of a non-metal or metalloid to those atoms.", "Electrons between the atoms, as in an electride, count as an atom's unless the density has a maximum there.", "The values leave out spin–orbit coupling."], "values": {"mean_charges_e": {"Ca": 1.38, "Pt": -3.87, "Al": 1.24}, "mean_basin_volumes_Å3": {"Ca": 14.1, "Pt": 38.5, "Al": 13.7}}, "structure": {"cell": {"a": 4.191, "b": 10.539, "c": 7.236}, "sites": [["Ca", "4c", 0, 0.0573, 0.25], ["Pt", "4c", 0, 0.782, 0.25], ["Al", "8f", 0, 0.3351, 0.0571]], "relaxed_in": "r²SCAN", "starting_structure": "a calculated one from the Open Quantum Materials Database"}, "ground_state": {"method": "r²SCAN", "program": "our DFT code", "energy_above_hull_meV_per_atom": 0, "magnetic_order": "none"}, "run_times": {"this_property": ["Our DFT code, r²SCAN single point with Bader charges (8 atoms, 540 k-points): 22 s on 4 vCPUs (AMD EPYC)."]}}